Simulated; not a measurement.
{"step": "CH3C(CH)N* + O* → CH3C(C)N* + OH*", "face": "Co(0001)", "about": "Part of a network of reactions for the thermal atomic layer deposition of Co on itself. The slab was cut from the crystal at rev-vdW-DF2's lattice (a = 2.478, c = 4.003 Å), and is 6.0 Å thick, with its lowest 50% of atoms held. It's a magnet in rev-vdW-DF2, with up to 1.7 μB on an atom, and the learned potentials that proposed its structures take no spin. In rev-vdW-DF2's tests of this slab with Cl, CO and an adatom, a finer k-mesh than the energies' moved an energy of adsorption by up to 0.02 eV (1.2%), a wider cell (where the site was the same) by 0.01 eV (0.7%), and more held layers by 0.02 eV (0.9%), where the percentages are of those energies' mean size. r²SCAN+rVV10 makes the clean slab a stronger magnet than rev-vdW-DF2 does (1.80 μB an atom against 1.67), and can stand apart on it: counted from CH₄ and H₂, it puts a C atom 0.67 eV higher, against at most 0.13 on the pure metals without spin.", "method": "Plane-wave PAW DFT in our DFT code. rev-vdW-DF2 made the structures and vibrations, from starts that learned potentials proposed, and r²SCAN+rVV10, optB88-vdW and RPBE are single points on those structures. optB88-vdW is close kin to rev-vdW-DF2, so their agreement shows little, and RPBE has no dispersion, so it binds large fragments too weakly. A star marks what is adsorbed. Each fragment is alone in its cell on a clean face, where a film that grows is crowded and rough. Energies are electronic, with no zero-point energy unless they say so. The slab is Co64, with its lowest 32 atoms held, in a cell of 0.85 nm² by 22.5 Å, with a dipole correction. Its k-mesh is 2×2 shifted for structures and 3×3 shifted for energies, which are extrapolated from a Gaussian smearing of 0.2 eV. Each energy had a search for lower electronic states. rev-vdW-DF2's also tested for a magnet, and the other methods have spin only where it found one. Wavenumbers are with the slab held still, so by the reduced mass the stretch of a bond to one of its atoms is too low, by up to about half where that atom is much the lighter. Reactants and products are each at their lowest found, and apart, from runs that aren't among those timed here. Atoms count as bonded within 1.22 times the sum of their covalent radii plus 0.1 Å, and hollows of different stacking aren't told apart.", "search": "The learned potential PET-MAD began 18 scans and 40 guesses with the bonds half made, and refined the lowest, which it also tried at 24 other places. Another learned potential climbed from 32 copies of the lowest tops. DFT tried 4 of the lowest paths, and a lower one may exist. Moves between sites and conformers are taken to be faster than the step. One calculator jumped between all these structures, which is the likely cause of any warning on its trajectory's energy.", "known_errors": ["Against 15 barriers of small molecules on Ru, Rh, Ir and NiAl, derived from measurements (three are those of functionals that match molecular beams, one of them RPBE), the mean absolute error was 0.41 eV (46% of the mean size) in rev-vdW-DF2, 0.50 (55%) in r²SCAN+rVV10, 0.35 (39%) in optB88-vdW and 0.16 (18%) in RPBE. On average rev-vdW-DF2 put the 7 from the gas 0.56 eV (77%) too low, the 5 splittings on the surface 0.29 eV (31%) too low and the 3 recombinations 0.28 eV (22%) too high. In rev-vdW-DF2, 29 differences between them of over 0.2 eV (0.87 on average) were 58% off, and 86% had the right sign. So rev-vdW-DF2 missed our pass mark (0.2 eV and 25%, with differences under 50% off and 85% right in sign). RPBE met it. Trends between faces are barely tested. No measured case had a halogen, a precursor or a large ligand, or was on Mo or a silicide.", "A random 162 steps were searched again on PET-MAD alone, about three times as hard and from another seed. In rev-vdW-DF2 its top was over 0.1 eV lower (about 14% of a typical barrier) in 24, and that much higher in 11. Only 10 of the lower ones were converged saddles that lead to the products, and those were at most 0.5 eV lower.", "As a test of the program alone, VASP made r²SCAN+rVV10 single points on the same structures for 1099 steps of smaller fragments without spin. Its barriers differed from our DFT code's by a mean 0.004 eV (0.6% of their mean size), and by at most 0.03."], "outcome": "The top is a saddle that was converged on DFT's forces, with a negative curvature along its mode. DFT relaxations from its two sides gave the structures before and after it. Those could stop at 0.05 eV/Å, so either may be a shelf and no true minimum.", "top_above_the_reactants_eV": {"rev-vdW-DF2": 1.2, "r²SCAN+rVV10": 1.26, "optB88-vdW": 1.28, "RPBE": 1.26, "range": "0.08 eV, 6% of their mean size (0.08 eV without RPBE)"}, "reaction_energy_eV": {"rev-vdW-DF2": 0.36, "r²SCAN+rVV10": 0.42, "optB88-vdW": 0.39, "RPBE": 0.37, "range": "0.06 eV, 16% of their mean size (0.06 eV without RPBE)", "signs": "agree"}, "rates": {"about": "By transition-state theory, at kT/h over the highest in free energy of the top and the two sides, with no tunnelling, diffusion or count of equivalent paths. Where two fragments meet, a constant is per site, and is to be multiplied by both coverages. The adsorbate's atoms vibrate harmonically on a rigid slab, with imaginary modes and those under 50 cm⁻¹ raised to that, which understates the entropy of what is loosely bound.", "°C": [200, 300, 400], "forward": {"rev-vdW-DF2_zero_point_change_to_the_top_eV": -0.14, "rev-vdW-DF2_prefactor_over_the_top_at_300_°C_per_s": "7.7e+12", "log10_rate_constant_per_s": {"rev-vdW-DF2": [1.5, 3.5, 5.0], "r²SCAN+rVV10": [0.9, 3.1, 4.6], "optB88-vdW": [0.7, 2.9, 4.4], "RPBE": [0.9, 3.0, 4.6], "range": [0.8, 0.6, 0.6], "range_without_RPBE": [0.8, 0.6, 0.6]}}, "backward": {"rev-vdW-DF2_zero_point_change_to_the_top_eV": -0.14, "rev-vdW-DF2_prefactor_over_the_top_at_300_°C_per_s": "5.3e+12", "log10_rate_constant_per_s": {"rev-vdW-DF2": [5.1, 6.5, 7.4], "r²SCAN+rVV10": [5.2, 6.5, 7.5], "optB88-vdW": [4.7, 6.1, 7.1], "RPBE": [4.7, 6.1, 7.1], "range": [0.5, 0.4, 0.4], "range_without_RPBE": [0.5, 0.4, 0.4]}}}, "in_rev-vdW-DF2": {"apart": {"CH3C(CH)N*": "C to 3 Co; C to 1 Co; N to 3 Co", "O*": "O to 3 Co", "CH3C(C)N*": "C to 3 Co; C to 1 Co; N to 3 Co", "OH*": "O to 3 Co"}, "along_the_path": {"before": {"eV_against_the_top_on_the_structures_mesh": -1.13, "parting_C1–H2_Å": 1.1, "forming_H2–O9_Å": 2.34, "bonded": "C to 2 Co; C to 1 Co; N to 3 Co; O to 3 Co"}, "top": {"eV_against_the_top_on_the_structures_mesh": 0.0, "parting_C1–H2_Å": 1.47, "forming_H2–O9_Å": 1.25, "bonded": "C to 3 Co; C to 1 Co; N to 3 Co; O to 3 Co"}, "after": {"eV_against_the_top_on_the_structures_mesh": -0.58, "parting_C1–H2_Å": 3.05, "forming_H2–O9_Å": 0.97, "bonded": "C to 3 Co; C to 1 Co; N to 3 Co; O to 3 Co"}}, "at_the_top": {"bonds_to_the_slab_Å": {"C1–Co(s)": [1.89, 1.99, 2.05], "C3–Co(s)": [2.03], "N8–Co(s)": [1.87, 1.91, 1.94], "O9–Co(s)": [1.9, 1.94, 2.07]}, "own_bonds_Å": {"C1–C3": 1.44, "C3–C4": 1.49, "C4–H5": 1.1, "C4–H6": 1.1, "C4–H7": 1.1, "C3–N8": 1.39, "H2–O9": 1.25}, "bader_charge_e": -1.75, "bader_charges_e": {"C1": -0.58, "H2": 0.42, "C3": 0.34, "C4": 0.03, "H5": 0.03, "H6": 0.03, "H7": 0.03, "N8": -1.04, "O9": -1.01}, "work_function_eV": {"clean": 5.21, "with_it": 4.68}, "d_band_centre_of_the_bonded_atoms_when_clean_eV": -1.39, "moment_of_the_cell_μB": {"clean": 106.89, "with_it": 104.65}, "largest_move_of_a_slab_atom_Å": 0.13, "wavenumbers_cm-1": "1589i 117 143 171 268 297 308 370 389 413 457 508 555 614 865 922 945 998 1152 1300 1349 1371 1415 1421 2937 2998 3031", "structure_Å": "C1 0.00 0.00 1.34; H2 -1.42 -0.08 1.71; C3 1.21 -0.48 1.97; C4 1.31 -1.33 3.19; H5 1.44 -0.69 4.07; H6 0.38 -1.92 3.32; H7 2.17 -2.01 3.12; N8 2.34 -0.10 1.25; O9 -2.62 -0.01 1.36; Co(s) -1.30 -0.93 0.06; Co(s) 1.12 -0.93 -0.01; Co(s) -0.09 1.36 0.04; Co(s) 3.65 -0.89 0.12; Co(s) 2.38 1.33 0.05; Co(s) -3.83 -0.88 0.11; Co(s) -2.60 1.36 0.05"}}, "run_times": ["a search for a fragment's poses with the learned potential PET-MAD (72 atoms): 357 s on 16 vCPUs (AMD EPYC).", "a search for a step's saddles with the learned potential PET-MAD (73 atoms): 1,423 s on 16 vCPUs (AMD EPYC).", "rev-vdW-DF2 search for a saddle and its ends in our DFT code, with the learned potential PET-MAD choosing the steps, 2 runs (73 atoms): 521 to 2,151 s each on 16 vCPUs (AMD EPYC, Intel Xeon).", "rev-vdW-DF2 relaxation of a slab in our DFT code (64 atoms): 82 s on 16 vCPUs (Intel Xeon).", "rev-vdW-DF2 single point on a slab in our DFT code, with a search for lower electronic states, 3 runs (64 to 73 atoms): 138 to 294 s each on 16 vCPUs (AMD EPYC, Intel Xeon).", "r²SCAN+rVV10 single point on a slab in our DFT code, with a search for lower electronic states, 2 runs (64 to 73 atoms): 241 to 395 s each on 16 vCPUs (AMD EPYC).", "optB88-vdW single point on a slab in our DFT code, with a search for lower electronic states, 2 runs (64 to 73 atoms): 277 to 348 s each on 16 vCPUs (Intel Xeon).", "RPBE single point on a slab in our DFT code, with a search for lower electronic states, 2 runs (64 to 73 atoms): 124 to 159 s each on 16 vCPUs (AMD EPYC).", "searches for saddles and their ends with a learned potential, and not DFT (73 atoms): 15 s on one shared H100.", "rev-vdW-DF2 force constants of an adsorbate by finite differences in our DFT code, 2 runs (73 atoms): 1,025 to 1,230 s each on 16 vCPUs (Intel Xeon)."]}